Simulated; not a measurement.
{"formula": "NbNiGe", "space_group": "Pnma", "property": "shifts of the vibrations at Γ with pressure", "method": {"name": "harmonic modes at Γ, from force constants by perturbation theory in r²SCAN, in cells with 2% less and more volume, with the shape and atoms relaxed", "program": "The DFT code, with our own scripts for the modes and their slopes", "known_error": "In our only test on a metal, Sb, the slope was nearly twice the measured one, while in 14 insulators without moments, half of 62 measured slopes, all under 10 cm⁻¹ per GPa, were met within 0.4."}, "notes": ["A Grüneisen parameter is −d ln ν/d ln V, and a slope is that times the frequency over the bulk modulus, both at zero pressure and 0 K.", "In our tests, two codes' Grüneisen parameters differed by up to 0.15 for lines above 170 cm⁻¹, and mostly by up to 0.4 for those from 90 to 150, and none under 90 was compared. For a line near 90 cm⁻¹ that pressure softens fast, they were −5.9 and −4.4.", "In our tests on 20 non-magnetic metals in r²SCAN, 1.5 times the k-points along each axis changed the highest line's Grüneisen parameter by 3% or less in 18, and by 10 and 14% in the other two.", "The k-points can move a metal's low modes far: in our tests a denser mesh raised one by half in one metal, and made a large imaginary one real in another."], "caution": "Some of these results are doubtful; see the notes after them.", "values": {"highest_mode_slope_cm-1_per_GPa": 3.0, "highest_mode_gruneisen_parameter": 1.98, "least_gruneisen_parameter_of_modes_from_50_cm-1": 0.9, "modes": [{"frequency_cm-1": 74, "symmetry": "Ag", "allowed_in": "Raman", "gruneisen_parameter": 0.9, "slope_cm-1_per_GPa": 0.3, "kinetic_energy_and_motion": "Ni 45%, Ge 38%, Nb 17%"}, {"frequency_cm-1": 107, "symmetry": "B1g", "allowed_in": "Raman", "gruneisen_parameter": 1.9, "slope_cm-1_per_GPa": 1.0, "kinetic_energy_and_motion": "Ge 42%, Ni 29%, Nb 29%"}, {"frequency_cm-1": 114, "symmetry": "Ag", "allowed_in": "Raman", "gruneisen_parameter": 1.9, "slope_cm-1_per_GPa": 1.1, "kinetic_energy_and_motion": "Nb 51%, Ge 42%"}, {"frequency_cm-1": 124, "symmetry": "B1u", "allowed_in": "infrared", "gruneisen_parameter": 2.0, "slope_cm-1_per_GPa": 1.2, "kinetic_energy_and_motion": "Nb 38%, Ge 35%, Ni 26%"}, {"frequency_cm-1": 125, "symmetry": "B2g", "allowed_in": "Raman", "gruneisen_parameter": 2.0, "slope_cm-1_per_GPa": 1.2, "kinetic_energy_and_motion": "Ni 61%, Ge 23%, Nb 15%"}, {"frequency_cm-1": 132, "symmetry": "B3g", "allowed_in": "Raman", "gruneisen_parameter": 2.3, "slope_cm-1_per_GPa": 1.5, "kinetic_energy_and_motion": "Ni 58%, Ge 32%"}, {"frequency_cm-1": 132, "symmetry": "Au", "allowed_in": "neither Raman nor infrared", "gruneisen_parameter": 2.1, "slope_cm-1_per_GPa": 1.4, "kinetic_energy_and_motion": "Ni 63%, Ge 37%"}, {"frequency_cm-1": 149, "symmetry": "B2g", "allowed_in": "Raman", "gruneisen_parameter": 1.7, "slope_cm-1_per_GPa": 1.2, "kinetic_energy_and_motion": "Nb 62%, Ge 34%"}, {"frequency_cm-1": 162, "symmetry": "B1g", "allowed_in": "Raman", "gruneisen_parameter": 2.2, "slope_cm-1_per_GPa": 1.7, "kinetic_energy_and_motion": "Nb 57%, Ni 42%"}, {"frequency_cm-1": 169, "symmetry": "B3u", "allowed_in": "infrared", "gruneisen_parameter": 1.6, "slope_cm-1_per_GPa": 1.3, "kinetic_energy_and_motion": "Nb 61%, Ni 21%, Ge 17%"}, {"frequency_cm-1": 179, "symmetry": "B3u", "allowed_in": "infrared", "gruneisen_parameter": 1.92, "slope_cm-1_per_GPa": 1.7, "kinetic_energy_and_motion": "Nb 52%, Ge 28%, Ni 21%"}, {"frequency_cm-1": 179, "symmetry": "B3g", "allowed_in": "Raman", "gruneisen_parameter": 2.14, "slope_cm-1_per_GPa": 1.9, "kinetic_energy_and_motion": "Nb 88%"}, {"frequency_cm-1": 182, "symmetry": "B2g", "allowed_in": "Raman", "gruneisen_parameter": 2.33, "slope_cm-1_per_GPa": 2.1, "kinetic_energy_and_motion": "Nb 81%, Ni 17%"}, {"frequency_cm-1": 182, "symmetry": "Au", "allowed_in": "neither Raman nor infrared", "gruneisen_parameter": 2.01, "slope_cm-1_per_GPa": 1.8, "kinetic_energy_and_motion": "Nb 100%"}, {"frequency_cm-1": 193, "symmetry": "Ag", "allowed_in": "Raman", "gruneisen_parameter": 1.89, "slope_cm-1_per_GPa": 1.8, "kinetic_energy_and_motion": "Ni 66%, Nb 24%"}, {"frequency_cm-1": 197, "symmetry": "B2u", "allowed_in": "infrared", "gruneisen_parameter": 2.4, "slope_cm-1_per_GPa": 2.3, "kinetic_energy_and_motion": "Nb 52%, Ni 43%"}, {"frequency_cm-1": 197, "symmetry": "B1u", "allowed_in": "infrared", "gruneisen_parameter": 2.0, "slope_cm-1_per_GPa": 1.9, "kinetic_energy_and_motion": "Ni 63%, Nb 27%"}, {"frequency_cm-1": 205, "symmetry": "Ag", "allowed_in": "Raman", "gruneisen_parameter": 1.66, "slope_cm-1_per_GPa": 1.7, "kinetic_energy_and_motion": "Nb 80%, Ni 15%"}, {"frequency_cm-1": 217, "symmetry": "B2g", "allowed_in": "Raman", "gruneisen_parameter": 1.92, "slope_cm-1_per_GPa": 2.0, "kinetic_energy_and_motion": "Ni 70%, Ge 28%; stretches Ni–Ge"}, {"frequency_cm-1": 220, "symmetry": "B1u", "allowed_in": "infrared", "gruneisen_parameter": 2.06, "slope_cm-1_per_GPa": 2.2, "kinetic_energy_and_motion": "Nb 71%, Ni 22%"}, {"frequency_cm-1": 225, "symmetry": "B3u", "allowed_in": "infrared", "gruneisen_parameter": 2.23, "slope_cm-1_per_GPa": 2.5, "kinetic_energy_and_motion": "Ni 82%; stretches Ni–Ge"}, {"frequency_cm-1": 249, "symmetry": "B3u", "allowed_in": "infrared", "gruneisen_parameter": 1.93, "slope_cm-1_per_GPa": 2.4, "kinetic_energy_and_motion": "Ge 54%, Ni 42%; stretches Ni–Ge"}, {"frequency_cm-1": 260, "symmetry": "B2g", "allowed_in": "Raman", "gruneisen_parameter": 1.84, "slope_cm-1_per_GPa": 2.4, "kinetic_energy_and_motion": "Ge 68%, Ni 18%; stretches Ni–Ge"}, {"frequency_cm-1": 260, "symmetry": "B3u", "allowed_in": "infrared", "gruneisen_parameter": 1.76, "slope_cm-1_per_GPa": 2.2, "kinetic_energy_and_motion": "Ge 62%, Nb 30%"}, {"frequency_cm-1": 262, "symmetry": "B1u", "allowed_in": "infrared", "gruneisen_parameter": 1.6, "slope_cm-1_per_GPa": 2.1, "kinetic_energy_and_motion": "Ge 75%, Nb 19%"}, {"frequency_cm-1": 265, "symmetry": "B2g", "allowed_in": "Raman", "gruneisen_parameter": 1.98, "slope_cm-1_per_GPa": 2.6, "kinetic_energy_and_motion": "Ge 43%, Ni 29%, Nb 27%; stretches Ni–Ge"}, {"frequency_cm-1": 273, "symmetry": "Ag", "allowed_in": "Raman", "gruneisen_parameter": 1.98, "slope_cm-1_per_GPa": 2.6, "kinetic_energy_and_motion": "Ge 58%, Ni 22%, Nb 20%; stretches Ni–Ge"}, {"frequency_cm-1": 281, "symmetry": "B1u", "allowed_in": "infrared", "gruneisen_parameter": 2.0, "slope_cm-1_per_GPa": 2.8, "kinetic_energy_and_motion": "Ni 57%, Ge 40%; stretches Ni–Ge"}, {"frequency_cm-1": 284, "symmetry": "Ag", "allowed_in": "Raman", "gruneisen_parameter": 1.93, "slope_cm-1_per_GPa": 2.7, "kinetic_energy_and_motion": "Ge 47%, Ni 44%; stretches Ni–Ge"}, {"frequency_cm-1": 287, "symmetry": "B2u", "allowed_in": "infrared", "gruneisen_parameter": 1.83, "slope_cm-1_per_GPa": 2.6, "kinetic_energy_and_motion": "Ge 62%, Ni 31%; stretches Ni–Ge"}, {"frequency_cm-1": 287, "symmetry": "Au", "allowed_in": "neither Raman nor infrared", "gruneisen_parameter": 1.84, "slope_cm-1_per_GPa": 2.6, "kinetic_energy_and_motion": "Ge 63%, Ni 37%; stretches Ni–Ge"}, {"frequency_cm-1": 289, "symmetry": "B3g", "allowed_in": "Raman", "gruneisen_parameter": 1.88, "slope_cm-1_per_GPa": 2.7, "kinetic_energy_and_motion": "Ge 60%, Ni 39%; stretches Ni–Ge"}, {"frequency_cm-1": 304, "symmetry": "B1g", "allowed_in": "Raman", "gruneisen_parameter": 1.98, "slope_cm-1_per_GPa": 3.0, "kinetic_energy_and_motion": "Ge 57%, Ni 28%; stretches Ni–Ge"}], "bulk_modulus_GPa": 203, "percent_change_of_axes_for_1_percent_of_volume": {"a": 0.37, "b": 0.26, "c": 0.37}}, "structure": {"cell": {"a": 6.295, "b": 3.756, "c": 7.173}, "sites": [["Nb", "4c", 0.0168, 0.25, 0.1768], ["Ni", "4c", 0.1592, 0.25, 0.5704], ["Ge", "4c", 0.2826, 0.25, 0.8847]], "relaxed_in": "r²SCAN", "starting_structure": "a calculated one from the Materials Project"}, "ground_state": {"method": "r²SCAN", "program": "dft", "energy_above_hull_meV_per_atom": 0, "magnetic_order": "none"}, "notes_on_the_results": {"notes": ["If it's really a metal, free electrons largely hide the infrared lines.", "A separate calculation of its harmonic spectrum, by frozen waves, found no imaginary mode at its own wavevectors."]}, "run_times": {"this_property": ["r²SCAN relaxation in a fixed cell, 6 runs (12 atoms, 540 k-points): from 13 s (2 steps) to 28 s (4 steps) on 16 vCPUs (AMD EPYC), summing to 2.1 min.", "r²SCAN DFPT Γ-point phonons with their ground state, 3 runs (12 atoms, 540 k-points): 36 to 49 min each on 16 vCPUs, summing to 2.0 h.", "Together these used 33 vCPU-hours."]}}